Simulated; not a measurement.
{"series": "Ions by the loss of Me from GaMe(OMe)ₙ, in the gas", "what_changes": "the number of OMe ligands, n", "about": "These values are gathered from the members' own records, and the series may have further members that aren't given here. A pair of members is compared in the methods that have both. The methods disagree on it if two put it in opposite orders, each by more than any stated margin, and it's otherwise too close to tell if one is within that margin. Signs are counted likewise. A percentage is null where the mean size is within the margin. Agreement between methods doesn't show that they're right.", "quantities": [{"quantity": "the threshold at 0 K of dissociative attachment, with the electron on what is lost, in eV", "methods_and_checks": ["A threshold is the least energy that an electron has to bring for the parts at rest, with no barrier or resonance calculated, and a negative one means that the step gives out energy. Single points in PySCF, in a triple-zeta basis with diffuse functions (quadruple zeta for CCSD(T)), on ωB97X-D3(BJ) structures, with a shared spin–orbit shift and, unless the value is vertical, zero-point energy. A member may never have been made. Each ion has the lowest form that any start reached. Other isomers weren't searched for, and may lie lower. Thresholds of attachment aren't checked against measurements."], "members": [{"member": "e⁻ + GaMe → Ga + CH3⁻", "ωB97M-V": 2.62, "PBE0-D3(BJ)": 2.68, "r²SCAN-D4": 2.62, "B2GP-PLYP-D3(BJ)": 2.68, "CCSD(T)": 2.61}, {"member": "e⁻ + GaMe(OMe) → Ga(OMe) + CH3⁻", "ωB97M-V": 0.8, "PBE0-D3(BJ)": 1.01, "r²SCAN-D4": 1.03, "B2GP-PLYP-D3(BJ)": 0.91, "CCSD(T)": 0.81}, {"member": "e⁻ + GaMe(OMe)2 → Ga(OMe)2 + CH3⁻", "ωB97M-V": 3.21, "PBE0-D3(BJ)": 3.2, "r²SCAN-D4": 3.08, "B2GP-PLYP-D3(BJ)": 3.25, "CCSD(T)": 3.26}], "agreement": {"margin": 0.05, "all methods": {"on_each_member's_sign": {"agree": 3, "disagree": 0}, "on_each_pair's_order": {"agree": 3, "disagree": 0}}, "PBE0-D3(BJ) against ωB97M-V": {"on_each_member's_sign": {"agree": 3, "disagree": 0}, "on_each_pair's_order": {"agree": 3, "disagree": 0}, "mean_difference": 0.0867, "mean_absolute_difference_as_percent_of_the_mean_size": 4.2, "mean_absolute_difference_in_changes_between_members_as_percent_of_their_mean_size": 9.1}, "r²SCAN-D4 against ωB97M-V": {"on_each_member's_sign": {"agree": 3, "disagree": 0}, "on_each_pair's_order": {"agree": 3, "disagree": 0}, "mean_difference": 0.0333, "mean_absolute_difference_as_percent_of_the_mean_size": 5.4, "mean_absolute_difference_in_changes_between_members_as_percent_of_their_mean_size": 14.9}, "B2GP-PLYP-D3(BJ) against ωB97M-V": {"on_each_member's_sign": {"agree": 3, "disagree": 0}, "on_each_pair's_order": {"agree": 3, "disagree": 0}, "mean_difference": 0.07, "mean_absolute_difference_as_percent_of_the_mean_size": 3.2, "mean_absolute_difference_in_changes_between_members_as_percent_of_their_mean_size": 2.9}, "CCSD(T) against ωB97M-V": {"on_each_member's_sign": {"agree": 3, "disagree": 0}, "on_each_pair's_order": {"agree": 3, "disagree": 0}, "mean_difference": 0.0167, "mean_absolute_difference_as_percent_of_the_mean_size": 1.1, "mean_absolute_difference_in_changes_between_members_as_percent_of_their_mean_size": 2.5}}}, {"quantity": "the threshold at 0 K of dissociative ionisation, in eV", "methods_and_checks": ["A threshold is the least energy that an electron has to bring for the parts at rest, with no barrier or resonance calculated, and a negative one means that the step gives out energy. Single points in PySCF, in a triple-zeta basis with diffuse functions (quadruple zeta for CCSD(T)), on ωB97X-D3(BJ) structures, with a shared spin–orbit shift and, unless the value is vertical, zero-point energy. A member may never have been made. Each ion has the lowest form that any start reached. Other isomers weren't searched for, and may lie lower. The check that follows covers only the members that are marked as within it. On 16 measured thresholds of dissociative ionisation (of halomethanes, three hydrides and three carbonyls), ωB97M-V is off by a mean of 0.25 eV (2.1%), which passes the limit of 3% that was set beforehand, as do its trends."], "members": [{"member": "e⁻ + GaMe → Ga⁺ + CH3 + 2 e⁻", "ωB97M-V": 8.59, "PBE0-D3(BJ)": 8.64, "r²SCAN-D4": 8.66, "B2GP-PLYP-D3(BJ)": 8.58, "CCSD(T)": 8.64}, {"member": "e⁻ + GaMe(OMe) → Ga(OMe)⁺ + CH3 + 2 e⁻", "ωB97M-V": 9.76, "PBE0-D3(BJ)": 9.79, "r²SCAN-D4": 9.86, "B2GP-PLYP-D3(BJ)": 9.93, "CCSD(T)": 9.99}, {"member": "e⁻ + GaMe(OMe)2 → Ga(OMe)2⁺ + CH3 + 2 e⁻", "ωB97M-V": 10.66, "PBE0-D3(BJ)": 10.57, "r²SCAN-D4": 10.47, "B2GP-PLYP-D3(BJ)": 10.5, "CCSD(T)": 10.67}], "agreement": {"margin": 0.05, "all methods": {"on_each_member's_sign": {"agree": 3, "disagree": 0}, "on_each_pair's_order": {"agree": 3, "disagree": 0}}, "PBE0-D3(BJ) against ωB97M-V": {"on_each_member's_sign": {"agree": 3, "disagree": 0}, "on_each_pair's_order": {"agree": 3, "disagree": 0}, "mean_difference": -0.00333, "mean_absolute_difference_as_percent_of_the_mean_size": 0.6, "mean_absolute_difference_in_changes_between_members_as_percent_of_their_mean_size": 6.8}, "r²SCAN-D4 against ωB97M-V": {"on_each_member's_sign": {"agree": 3, "disagree": 0}, "on_each_pair's_order": {"agree": 3, "disagree": 0}, "mean_difference": -0.00667, "mean_absolute_difference_as_percent_of_the_mean_size": 1.2, "mean_absolute_difference_in_changes_between_members_as_percent_of_their_mean_size": 14.0}, "B2GP-PLYP-D3(BJ) against ωB97M-V": {"on_each_member's_sign": {"agree": 3, "disagree": 0}, "on_each_pair's_order": {"agree": 3, "disagree": 0}, "mean_difference": 0.0, "mean_absolute_difference_as_percent_of_the_mean_size": 1.2, "mean_absolute_difference_in_changes_between_members_as_percent_of_their_mean_size": 15.9}, "CCSD(T) against ωB97M-V": {"on_each_member's_sign": {"agree": 3, "disagree": 0}, "on_each_pair's_order": {"agree": 3, "disagree": 0}, "mean_difference": 0.0967, "mean_absolute_difference_as_percent_of_the_mean_size": 1.0, "mean_absolute_difference_in_changes_between_members_as_percent_of_their_mean_size": 10.6}}}, {"quantity": "the threshold at 0 K of dissociative attachment, with the electron on what remains, in eV", "methods_and_checks": ["A threshold is the least energy that an electron has to bring for the parts at rest, with no barrier or resonance calculated, and a negative one means that the step gives out energy. Single points in PySCF, in a triple-zeta basis with diffuse functions (quadruple zeta for CCSD(T)), on ωB97X-D3(BJ) structures, with a shared spin–orbit shift and, unless the value is vertical, zero-point energy. A member may never have been made. Each ion has the lowest form that any start reached. Other isomers weren't searched for, and may lie lower. Thresholds of attachment aren't checked against measurements."], "members": [{"member": "e⁻ + GaMe → Ga⁻ + CH3", "note": "One determinant may give only part of the spin–orbit lowering of the free Ga⁻, so thresholds that produce it may be too high.", "ωB97M-V": 2.49, "PBE0-D3(BJ)": 2.27, "r²SCAN-D4": 2.07, "B2GP-PLYP-D3(BJ)": 2.46, "CCSD(T)": 2.41}, {"member": "e⁻ + GaMe(OMe)2 → Ga(OMe)2⁻ + CH3", "ωB97M-V": 1.0, "PBE0-D3(BJ)": 1.02, "r²SCAN-D4": 0.87, "B2GP-PLYP-D3(BJ)": 1.06, "CCSD(T)": 1.08}], "agreement": {"margin": 0.05, "all methods": {"on_each_member's_sign": {"agree": 2, "disagree": 0}, "on_each_pair's_order": {"agree": 1, "disagree": 0}}, "PBE0-D3(BJ) against ωB97M-V": {"on_each_member's_sign": {"agree": 2, "disagree": 0}, "on_each_pair's_order": {"agree": 1, "disagree": 0}, "mean_difference": -0.1, "mean_absolute_difference_as_percent_of_the_mean_size": 6.9, "mean_absolute_difference_in_changes_between_members_as_percent_of_their_mean_size": 16.1}, "r²SCAN-D4 against ωB97M-V": {"on_each_member's_sign": {"agree": 2, "disagree": 0}, "on_each_pair's_order": {"agree": 1, "disagree": 0}, "mean_difference": -0.275, "mean_absolute_difference_as_percent_of_the_mean_size": 15.8, "mean_absolute_difference_in_changes_between_members_as_percent_of_their_mean_size": 19.5}, "B2GP-PLYP-D3(BJ) against ωB97M-V": {"on_each_member's_sign": {"agree": 2, "disagree": 0}, "on_each_pair's_order": {"agree": 1, "disagree": 0}, "mean_difference": 0.015, "mean_absolute_difference_as_percent_of_the_mean_size": 2.6, "mean_absolute_difference_in_changes_between_members_as_percent_of_their_mean_size": 6.0}, "CCSD(T) against ωB97M-V": {"on_each_member's_sign": {"agree": 2, "disagree": 0}, "on_each_pair's_order": {"agree": 1, "disagree": 0}, "mean_difference": 0.0, "mean_absolute_difference_as_percent_of_the_mean_size": 4.6, "mean_absolute_difference_in_changes_between_members_as_percent_of_their_mean_size": 10.7}}}]}